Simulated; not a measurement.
{"formula": "Fe5Co2", "space_group": "I4/mmm", "property": "magnetocrystalline anisotropy and orbital moments", "method": {"name": "r²SCAN with spin–orbit coupling, in the projected form, by second variation, summed by tetrahedra", "program": "dft", "known_error": "On 20 ferromagnetic metals in our tests, given their measured structures and orders, it had the measured easy direction for 16 and the anisotropy constant within a factor of two for 10, but another order can reverse its sign. r²SCAN has no unique form for spins that can tilt. On 60 random magnets with small cells, in the DFT code but with smearing, older PAW data and coarser k-meshes, the spin–orbit part in its multicollinear form, which we trust less, differed from the projected form's by a median of 21%, and had the other sign for 6. In the projected form, second variation came within 10% of self-consistent runs for 56 of the 58 of those that had both."}, "notes": ["The anisotropy is for 0 K, and includes the dipolar energy. We haven't tested the orbital moments against measurements.", "An element's sites are numbered as they come in the structure.", "The remaining notes are on the crystal's structure and ground state.", "r²SCAN puts the magnetic metals Cr, Fe and Co too low in energy beside many of their compounds, so one that has been made can seem unstable, most of all where that element is among its competing phases.", "r²SCAN can give a metal moments that are too large, or that the real one lacks, and can choose the wrong order."], "values": {"anisotropy_constant_MJ_per_m3": -0.25, "anisotropy_energy_meV_per_magnetic_atom": -0.018, "easy_plane_at_right_angles_to": "c", "direction_is_clear_of_the_k_point_error": true, "field_that_turns_it_out_of_the_plane_T": 0.25, "spin_magnetisation_T": 2.48, "orbital_moments_μB": {"spins along c": {"Fe1": 0.05, "Fe2": 0.048, "Fe3": 0.05, "Co": 0.071}, "spins along a": {"Fe1": 0.048, "Fe2": 0.049, "Fe3": 0.05, "Co": 0.073}}}, "structure": {"cell": {"a": 2.835, "c": 20.036}, "sites": [["Fe", "2a", 0, 0, 0], ["Fe", "4e", 0, 0, 0.1454], ["Fe", "4e", 0, 0, 0.4283], ["Co", "4e", 0, 0, 0.2848]], "relaxed_in": "r²SCAN", "starting_structure": "a calculated one from the Alexandria database"}, "ground_state": {"method": "r²SCAN", "program": "dft", "energy_above_hull_meV_per_atom": 59, "magnetic_order": "ferromagnetic"}, "notes_on_the_results": {"notes": ["Spin–orbit coupling is added to the collinear state by second variation. In r²SCAN the spin moments within atomic spheres are Fe1 2.73, Fe2 2.90, Fe3 2.79, Co 2.01 μB. The magnetic atoms are taken to be those of Fe1, Fe2, Fe3 and Co.", "The spins lie in the plane at right angles to c. Along c they cost 0.0177 meV per magnetic atom more, so K = −0.246 MJ/m³, to within about 0.025 from the k-points and how they are summed.", "In meV per magnetic atom, the energy along a less that along c is made of −0.0169 from spin–orbit coupling in second variation with smearing, +0.0007 from removing the smearing and −0.0015 from the dipolar fields between the atoms (without a sample's shape). Half the change in each element's spin–orbit energy is Fe −0.0067, Co −0.0104. That splits what two elements cause together equally between them, and would add up to the first part if second order were exact.", "Orbital moments are means over a site's atoms, projected on orthogonalised (Löwdin) atomic orbitals, in second variation, and positive where parallel to the atom's spin.", "As a magnet it has no easy axis, and so no magnetic hardness.", "The dipolar part is summed over the spin density of the run without spin–orbit coupling. It leaves out each atom's field on itself, taking an atom to be all the points that lie nearest to it.", "In its projected form, r²SCAN sees the spin density only along the direction that is being tested, so a tilt of the spins away from that direction has no exchange field.", "The finest k-mesh has 5,400 points. The directions' energies are summed on it by tetrahedra, which have no smearing but converge more slowly with the k-mesh. The density, the spin and orbital moments and the elements' shares have a Gaussian smearing of 0.1 eV. The PAW data and the cutoff, of 561 eV, are the defaults of the DFT code.", "The remaining notes are on the crystal's structure and ground state.", "The crystal lies 59 meV per atom above another structure of this formula, one from Alexandria in space group R-3m."]}, "run_times": {"this_property": ["r²SCAN single point (7 atoms, 675 k-points, spin-polarised): 2.0 min on 4 vCPUs (Intel Xeon).", "NumPy and SciPy, dipolar sum over the spin density: 7 s on 4 vCPUs (Intel Xeon).", "r²SCAN single point with force-theorem magnetic anisotropy, continued from the converged state (7 atoms, 675 k-points, 5,400-point k-mesh for the non-self-consistent bands, spin-polarised): 6.5 min on 4 vCPUs (Intel Xeon).", "Together these used 35 vCPU-minutes."]}}